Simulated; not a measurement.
{"formula": "Cs2Li2BaBr6", "space_group": "C2/m", "property": "spin–orbit splittings at the band edges", "method": {"name": "r²SCAN with spin–orbit coupling", "program": "dft", "known_error": "In our tests on 11 semiconductors with no atom heavier than tellurium, r²SCAN's split-off energies were typically 5% under the measured ones (in Carrier and Wei, arXiv:cond-mat/0403409), while its gaps are usually too narrow, and its spin splittings have had only one test against measurement (Sakano et al., arXiv:1205.3005)."}, "notes": ["The bands, and so the gap, were made self-consistent with spin–orbit coupling, with no atom moved.", "The crystal has an inversion, which with time reversal keeps every level twofold, so no band's spins are split.", "Coordinates of k are in the reciprocal axes of the conventional cell.", "The remaining notes are on the crystal's structure and ground state.", "The gap of a halide in r²SCAN+rVV10 is typically 25 to 35% too narrow, by our tests."], "values": {"r²SCAN_gap_without_the_coupling_eV": 4.94, "r²SCAN_gap_with_the_coupling_eV": 4.91, "valence_top_at": "near k = (0.5, 0, −0.08)", "conduction_bottom_at": "Γ", "valence_spin_splitting_meV": 0, "valence_spin_splitting_coefficient_α_eV_Å": 0, "conduction_spin_splitting_meV": 0, "conduction_spin_splitting_coefficient_α_eV_Å": 0}, "structure": {"cell": {"a": 13.78, "b": 7.979, "c": 8.596, "beta": 116.14}, "sites": [["Cs", "4i", 0.2148, 0, 0.686], ["Li", "4i", 0.4452, 0, 0.2713], ["Ba", "2a", 0, 0, 0], ["Br", "4i", 0.2529, 0, 0.1317], ["Br", "8j", 0.0531, 0.253, 0.3136]], "relaxed_in": "r²SCAN+rVV10", "starting_structure": "a calculated one from the Alexandria database"}, "ground_state": {"method": "r²SCAN+rVV10", "program": "dft", "energy_above_hull_meV_per_atom": 88, "magnetic_order": "none"}, "notes_on_the_results": {"notes": ["Without the coupling, neither edge is a threefold level that lies clear of the other bands, so no split-off energy is given."]}, "run_times": {"this_property": ["r²SCAN single point, 2 runs (11 atoms): 17 s (24 k-points) and 44 s (96 k-points) on 4 vCPUs (Intel Xeon).", "r²SCAN single point with band energies (11 atoms, 24 k-points, bands at 64 k-points): 15 s on 16 vCPUs (Intel Xeon).", "r²SCAN single point with band energies (11 atoms, 24 k-points, bands at 10 k-points): 13 s on 4 vCPUs (Intel Xeon).", "r²SCAN+SOC single point with band energies (11 atoms, 24 k-points, with a search for the band edges over many further k-points): 12 s on 16 vCPUs (Intel Xeon).", "Together these used 12 vCPU-minutes."]}}